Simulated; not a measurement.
{"formula": "CaCrNiAs2", "space_group": "I-4m2", "property": "surface energy and work function", "of": {"face": "(0 0 1)", "termination": "half a plane of Ca, with As at 1.60 Å beneath it as cut"}, "method": {"name": "r²SCAN on a slab", "program": "dft", "known_error": "In our r²SCAN tests on four faces of Fe and Ni, work functions were 0.25 to 1.0 eV too low, and Fe's mean surface energy matched measurement; other magnets' are untested."}, "notes": ["The slab was started in the crystal's magnetic order, and no other was tried at the face.", "The surface stress is rough: in our test on one face of a metal, it went from 0.8 to 1.9 N/m with the mesh and the thickness.", "The moments are sizes, for each element's outermost atoms, however deep those lie. Each is within a sphere whose radius is about 0.4 of its atom's shortest bond, so a change in that bond at the face changes the value by that alone.", "The cut leaves half of one plane on each side, and a face that ends in a whole plane can have very different values.", "The cut breaks 26.5 Ca–As (3.18 Å) bonds per nm², for the two new faces together.", "The slab is bare and stoichiometric. A learned potential (PET-OMat) chose its cut and starting positions, from which r²SCAN relaxed it. A reconstruction may have been missed, and no other thickness was tried.", "The remaining notes are on the crystal's structure and ground state.", "r²SCAN puts the magnetic metals Cr, Fe and Co too low in energy beside many of their compounds, so one that has been made can seem unstable, most of all where that element is among its competing phases.", "r²SCAN can give a metal moments that are too large, or that the real one lacks, and can choose the wrong order."], "values": {"surface_energy_J_per_m2": 0.61, "work_function_eV": 2.1, "tensile_surface_stress_averaged_over_directions_N_per_m": 0.1, "outer_atoms_move_out_from_slab_middle_A": {"Ca": -0.6}, "moment_within_spheres_of_topmost_atoms_μB": {"Ni": 0.57, "Cr": 2.63}, "their_moment_within_spheres_in_the_crystal_μB": {"Ni": 0.56, "Cr": 2.61}}, "structure": {"cell": {"a": 3.884, "c": 12.092}, "sites": [["Ca", "2a", 0, 0, 0], ["Cr", "2c", 0, 0.5, 0.25], ["Ni", "2d", 0, 0.5, 0.75], ["As", "4e", 0, 0, 0.3673]], "relaxed_in": "r²SCAN", "starting_structure": "a calculated one from the Alexandria database", "slab": {"atoms": 20, "thickness_A": 12.1, "surface_cell": {"a": 5.49, "b": 5.49, "gamma": 90.0}}}, "ground_state": {"method": "r²SCAN", "program": "dft", "energy_above_hull_meV_per_atom": 38, "magnetic_order": "ferrimagnetic"}, "run_times": {"this_property": ["The learned potential PET-OMat, first guess at the structure, which DFT may not use (5 atoms): 10 s on 4 vCPUs (AMD EPYC).", "The learned potential PET-OMat, screening and relaxations of candidate slabs, 3 runs (at most 96 atoms): from 26 s (1 face) to 2.6 min (13 faces) on 16 vCPUs (AMD EPYC), summing to 3.7 min.", "r²SCAN relaxation in a fixed cell, 3 runs (spin-polarised, cell with vacuum): from 36 s (20 atoms, 49 k-points, 4 steps) to 3.5 min (20 atoms, 50 k-points, 5 steps) on 16 vCPUs, summing to 5.0 min.", "r²SCAN single point, 6 runs (spin-polarised): from 30 s (20 atoms, 100 k-points, cell with vacuum) to 1.7 min (20 atoms, 98 k-points, cell with vacuum) on 16 vCPUs, summing to 6.0 min.", "Together these used 3.9 vCPU-hours.", "These runs were for 3 cuts of its faces together."]}}